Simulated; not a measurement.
{"formula": "SrCaTi2N4", "space_group": "P4mm", "property": "electronic permittivity and Born charges", "method": {"name": "HSE06 perturbation theory, with the ions held, on the structure from r²SCAN", "program": "dft", "known_error": "In our tests of HSE06 on 19 crystals without moments, the electronic permittivity was typically 2% from the measured one, and at worst 35% too low."}, "notes": ["The indices and the reflectance, at normal incidence, hold well below the gap and above the vibrations, and the polarisability is by Clausius and Mossotti's relation. A single permittivity is a mean over directions, and the single index and the reflectance follow from the mean electronic permittivity. The principal indices are listed lowest first, and the birefringence is their spread.", "Tensors have x along a and y in the plane of a and b, and a Born tensor is that of the atom at its site's listed position, with a row for each direction of the field. An element's sites are numbered in the structure's order.", "The structure's stability wasn't tested in HSE06.", "The remaining notes are on the crystal's structure and ground state.", "The gap in r²SCAN is typically 20 to 30% too narrow, by our tests."], "caution": "Some of these results are doubtful; see the notes after them.", "values": {"electronic_permittivity": 6.57, "refractive_index": 2.56, "principal_refractive_indices": [2.516, 2.587, 2.587], "birefringence": 0.071, "reflectance_below_the_gap": 0.193, "electronic_polarisability_Å3_per_formula_unit": 17.3, "electronic_permittivity_tensor": [[6.69, 0, 0], [0, 6.69, 0], [0, 0, 6.33]], "born_charges_e": [{"site": "Sr", "mean": 2.55, "tensor": [[2.36, 0, 0], [0, 2.36, 0], [0, 0, 2.93]]}, {"site": "Ca", "mean": 2.56, "tensor": [[2.34, 0, 0], [0, 2.34, 0], [0, 0, 3.0]]}, {"site": "Ti1", "mean": 4.19, "tensor": [[4.52, 0, 0], [0, 4.52, 0], [0, 0, 3.53]]}, {"site": "Ti2", "mean": 4.27, "tensor": [[4.76, 0, 0], [0, 4.76, 0], [0, 0, 3.29]]}, {"site": "N1", "mean": -2.94, "tensor": [[-2.0, 0, 0], [0, -2.0, 0], [0, 0, -4.82]]}, {"site": "N2", "mean": -3.0, "tensor": [[-2.19, 0, 0], [0, -2.19, 0], [0, 0, -4.63]]}, {"site": "N3", "mean": -3.81, "tensor": [[-4.88, 0, 0], [0, -4.91, 0], [0, 0, -1.65]]}]}, "structure": {"cell": {"a": 3.834, "c": 7.605}, "sites": [["Sr", "1a", 0, 0, 0], ["Ca", "1b", 0.5, 0.5, 0.3117], ["Ti", "1a", 0, 0, 0.5708], ["Ti", "1b", 0.5, 0.5, 0.7496], ["N", "1a", 0, 0, 0.3311], ["N", "1b", 0.5, 0.5, 0.9914], ["N", "2c", 0.5, 0, 0.6618]], "relaxed_in": "r²SCAN", "starting_structure": "a calculated one from the Open Quantum Materials Database"}, "ground_state": {"method": "r²SCAN", "program": "dft", "energy_above_hull_meV_per_atom": 10, "magnetic_order": "none"}, "notes_on_the_results": {"notes": ["Those differ slightly, which adds to the error of any difference between the runs, and can by itself fail a check.", "The field's k-mesh was a little too coarse. So HSE06's response is corrected by two thirds of the change that r²SCAN shows from that mesh to a converged one, since HSE06's electronic permittivity changed by about that share in our tests. Uncorrected, the mean electronic permittivity is 6.42.", "Where the gap without exact exchange is narrow or closed, as it is here, HSE06's electronic permittivity can be far off."]}, "run_times": {"this_property": ["HSE06 single point (8 atoms, 64 k-points): 5 s on 16 vCPUs (AMD EPYC).", "HSE06 DFPT permittivity and Born charges with their ground state (8 atoms, 64 k-points): 2.7 min on 16 vCPUs (AMD EPYC).", "r²SCAN DFPT permittivity and Born charges with their ground state (8 atoms, 64 k-points): 71 s on 4 vCPUs (Intel Xeon).", "r²SCAN DFPT permittivity and Born charges with their ground state (8 atoms, 192 k-points, further k-points of its own for the field's response): 19 s on 16 vCPUs (AMD EPYC).", "Together these used 54 vCPU-minutes."]}}